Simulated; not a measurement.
{"step": "Mo(HN(CH3)2)(N(CH3)2)2N* → Mo(N(CH3)2)2N* + HN(CH3)2*", "face": "β-Mo₂N(001)", "about": "Part of a network of reactions for the thermal atomic layer deposition of Mo2N on itself. The slab was cut from the crystal at rev-vdW-DF2's lattice (a = 4.244, c = 7.987 Å), and is 10.3 Å thick, with its lowest 67% of atoms held and Mo and N outermost. In rev-vdW-DF2 it had the lowest surface energy of 12 endings with the film's own formula, of 8 low-index faces that aren't polar, each in its smallest cell. In rev-vdW-DF2's tests of this slab with Cl, CO and an adatom, a finer k-mesh than the energies' moved an energy of adsorption by up to 0.03 eV (1.3%), a wider cell (where the site was the same) by 0.01 eV (0.4%), and more held layers by 0.01 eV (0.6%), where the percentages are of those energies' mean size. In rev-vdW-DF2 3.5% of the bulk crystal's phonon modes are imaginary, down to 125i cm⁻¹, so it may distort, though this slab didn't. By that functional's static energies this ending would take up more N wherever the film is stable, so a lone fragment here binds to a face that would probably be partly covered. Vibrations are taken on a rigid slab, so by the reduced mass the stretch of a bond to one of its N, other than H's, can be a quarter or more too low. The film is taken to be this form of the crystal, though it may grow in another, or be amorphous.", "method": "Plane-wave PAW DFT in our DFT code. rev-vdW-DF2 made the structures and vibrations, from starts that learned potentials proposed, and r²SCAN+rVV10, optB88-vdW and RPBE are single points on those structures. optB88-vdW is close kin to rev-vdW-DF2, so their agreement shows little, and RPBE has no dispersion, so it binds large fragments too weakly. A star marks what is adsorbed. Each fragment is alone in its cell on a clean face, where a film that grows is crowded and rough. Energies are electronic, with no zero-point energy unless they say so. The slab is Mo108N54, with its lowest 108 atoms held, in a cell of 1.62 nm² by 30 Å, with a dipole correction. Its k-mesh is 2×2 shifted for structures and 2×2 shifted for energies, which are extrapolated from a Gaussian smearing of 0.2 eV. Each energy had a search for lower electronic states. rev-vdW-DF2's also tested for a magnet, and the other methods have spin only where it found one. Wavenumbers are with the slab held still, so by the reduced mass the stretch of a bond to one of its atoms is too low, by up to about half where that atom is much the lighter. Reactants and products are each at their lowest found, and apart, from runs that aren't among those timed here. Atoms count as bonded within 1.22 times the sum of their covalent radii plus 0.1 Å, and hollows of different stacking aren't told apart.", "search": "The learned potential PET-MAD began 18 scans and 40 guesses with the bonds half made, and refined the lowest, which it also tried at 24 other places. Another learned potential climbed from 32 copies of the lowest tops. DFT tried 1 of the lowest paths, and a lower one may exist. Moves between sites and conformers are taken to be faster than the step. One calculator jumped between all these structures, which is the likely cause of any warning on its trajectory's energy.", "known_errors": ["Against 15 barriers of small molecules on Ru, Rh, Ir and NiAl, derived from measurements (three are those of functionals that match molecular beams, one of them RPBE), the mean absolute error was 0.41 eV (46% of the mean size) in rev-vdW-DF2, 0.50 (55%) in r²SCAN+rVV10, 0.35 (39%) in optB88-vdW and 0.16 (18%) in RPBE. On average rev-vdW-DF2 put the 7 from the gas 0.56 eV (77%) too low, the 5 splittings on the surface 0.29 eV (31%) too low and the 3 recombinations 0.28 eV (22%) too high. In rev-vdW-DF2, 29 differences between them of over 0.2 eV (0.87 on average) were 58% off, and 86% had the right sign. So rev-vdW-DF2 missed our pass mark (0.2 eV and 25%, with differences under 50% off and 85% right in sign). RPBE met it. Trends between faces are barely tested. No measured case had a halogen, a precursor or a large ligand, or was on Mo or a silicide.", "In all 26 whole reactions that were checked against tabulated enthalpies (of metal halides, carbonyls and RuO₄), all four methods put the way from the gaseous precursor to the film too far uphill, by a mean 1.6 to 1.9 eV a molecule (47% to 57% of the mean size). Their spread doesn't show this error, and how it's shared among the steps is unknown.", "A random 162 steps were searched again on PET-MAD alone, about three times as hard and from another seed. In rev-vdW-DF2 its top was over 0.1 eV lower (about 14% of a typical barrier) in 24, and that much higher in 11. Only 10 of the lower ones were converged saddles that lead to the products, and those were at most 0.5 eV lower.", "As a test of the program alone, VASP made r²SCAN+rVV10 single points on the same structures for 1099 steps of smaller fragments without spin. Its barriers differed from our DFT code's by a mean 0.004 eV (0.6% of their mean size), and by at most 0.03."], "outcome": "On the lowest proposed path DFT couldn't converge this step's saddle, so the barrier is only an estimate, which may be too high or too low. The top is no stationary point: DFT relaxed it with its reacting coordinates held where PET-MAD's path was highest, and with springs on any other bond within the adsorbate that was about to part. ", "reaction_energy_eV": {"rev-vdW-DF2": -0.38, "r²SCAN+rVV10": -0.33, "optB88-vdW": -0.37, "RPBE": -0.29, "range": "0.09 eV, 26% of their mean size (0.05 eV without RPBE)", "signs": "agree"}, "in_rev-vdW-DF2": {"apart": {"Mo(HN(CH3)2)(N(CH3)2)2N*": "Mo to 4 Mo; N to 1 Mo (×3)", "Mo(N(CH3)2)2N*": "Mo to 4 Mo; N to 1 Mo (×3)", "HN(CH3)2*": "N to 1 Mo"}, "at_the_top": {"bonds_to_the_slab_Å": {"Mo1–N(s)": [1.97], "Mo1–Mo(s)": [2.55, 2.57, 2.93, 2.96], "N16–Mo(s)": [2.2], "N25–Mo(s)": [2.19], "N30–Mo(s)": [2.05, 2.11]}, "own_bonds_Å": {"C2–N6": 1.46, "N6–C8": 1.46, "Mo1–N16": 2.17, "C12–N16": 1.47, "N16–C17": 1.47, "Mo1–N25": 2.17, "C21–N25": 1.47, "N25–C26": 1.48, "Mo1–N30": 1.94}, "bader_charge_e": -0.94, "bader_charges_e": {"Mo1": 1.29, "C2": 0.33, "N6": -0.96, "C8": 0.33, "C12": 0.3, "N16": -1.07, "C17": 0.31, "C21": 0.32, "N25": -1.09, "C26": 0.29, "N30": -1.19}, "work_function_eV": {"clean": 4.16, "with_it": 3.46}, "d_band_centre_of_the_bonded_atoms_when_clean_eV": -0.31, "largest_move_of_a_slab_atom_Å": 0.47, "wavenumbers_cm-1": "8 40 49 56 74 88 100 111 139 141 143 181 195 206 233 244 250 257 261 270 274 281 285 305 316 355 389 415 429 440 500 513 620 760 904 911 920 997 999 1001 1054 1061 1064 1096 1101 1116 1118 1127 1145 1185 1187 1226 1357 1367 1387 1388 1394 1397 1406 1412 1414 1417 1419 1421 1426 1429 1436 1440 1450 1451 1461 2769 2826 2834 2841 2865 2871 2897 2898 2922 2925 2931 2943 2952 2960 2997 3002 3008 3039 3396"}}, "notes": ["Whatever has over nine atoms other than H is in a wider cell than the rest. Each energy is taken against its own cell's clean slab."], "run_times": ["a search for a fragment's poses with the learned potential PET-MAD (192 atoms): 1,501 s on 16 vCPUs (AMD EPYC).", "a search for a step's saddles with the learned potential PET-MAD (192 atoms): 4,984 s on 16 vCPUs (Intel Xeon).", "rev-vdW-DF2 search for a saddle and its ends in our DFT code, with the learned potential PET-MAD choosing the steps (192 atoms): 10,523 s on 16 vCPUs (Intel Xeon).", "rev-vdW-DF2 relaxation of a slab in our DFT code (162 atoms): 446 s on 16 vCPUs (Intel Xeon).", "rev-vdW-DF2 single point on a slab in our DFT code, with a search for lower electronic states, 3 runs (162 to 192 atoms): 199 to 3,033 s each on 16 vCPUs (AMD EPYC, Intel Xeon).", "r²SCAN+rVV10 single point on a slab in our DFT code, with a search for lower electronic states, 2 runs (162 to 192 atoms): 378 to 519 s each on 16 vCPUs (AMD EPYC, Intel Xeon).", "optB88-vdW single point on a slab in our DFT code, with a search for lower electronic states, 2 runs (162 to 192 atoms): 121 to 178 s each on 16 vCPUs (AMD EPYC).", "RPBE single point on a slab in our DFT code, with a search for lower electronic states, 2 runs (162 to 192 atoms): 101 to 117 s each on 16 vCPUs (AMD EPYC, Intel Xeon).", "searches for saddles and their ends with a learned potential, and not DFT (192 atoms): 33 s on one shared H100.", "rev-vdW-DF2 force constants of an adsorbate by finite differences in our DFT code, 5 runs (192 atoms): 2,235 to 4,115 s each on 16 vCPUs (AMD EPYC, Intel Xeon)."]}